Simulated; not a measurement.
{"film": "amorphous InGaZnO₄ of low density (5.24 g/cm³)", "defect": "one H in an oxygen vacancy", "method": "Plane-wave PAW DFT in our DFT code, at the one k-point (¼, ¼, ¼) and at the film's own fixed lattice. r²SCAN found the structures, with the middle of a smooth cutoff at 330 eV in the searches and then at 540 eV. HSE06, DD-PBE0 and HISS are single points at those structures, at 510 eV. DD-PBE0 has 1/ε∞ = 0.307 of exact exchange, by the film's calculated ε∞, and HISS is a double range-separated hybrid. An even number of electrons was relaxed without spin, and then tested for a lower magnetic state in r²SCAN, but in the hybrids only at saddles with a narrow gap. \"HSE06, relaxed\" is no single point, but has each structure converged again in HSE06. At each charge DFT relaxed starting structures about the site, and for a full shell that stayed there a learned potential proposed more. The lowest form at the site was taken, which needn't be the lowest in the cell. Where hops were searched, it then settled, step by step, into any lower minimum that it reaches with its electrons kept, either over less than 0.2 eV or, if that minimum is no hop away, by a way no higher than its lowest hop. Values are for the settled form unless they say otherwise. Only forms with the H on metal were searched, and a hydroxyl beside trapped electrons may lie lower. Further electrons count as the defect's if a metal within 4.2 Å of the H has a good share of them, so their trap may be a new bond beside it. Some starts at −1 moved metals or an O by 1 to 3 Å to make room for one, and how fast such a form arises is unknown. The learned potential followed up only the first round of those starts, and only where that gave a new or lower form. A formation energy has the Fermi level at the conduction edge, counts O from ½O₂ and H from ½H₂ at rest, and has Kumagai and Oba's correction for a charge's images. A level (q/q′) is the Fermi level at which those charges tie. Levels are counted from the same method's conduction edge in the perfect cell, with its atoms at rest, so a negative one is in the gap and a positive one in the band. A hop moves an O or H by over 1.5 Å to another site, or changes what an H is bonded to. It keeps any trapped electrons at every minimum and saddle on its way, and in r²SCAN has a barrier back of at least 0.15 eV. Its barrier is r²SCAN's highest saddle over the start, with no zero-point energy or correction for images. Where it has several, those within 0.1 eV of that one were tested too, and some lower ones, as where its prefactor is large. Its rate adds the waiting time over any of them that lengthens the wait by a quarter or more in some method. An untested one may still be the slowest. A rate is along that one way, and counts no time in any minimum but the start. A hop's end may fall further. A single hop may be undone, so these aren't the activation energies of diffusion. Rates are from harmonic transition-state theory with quantum modes and no thermal expansion, times Skodje and Truhlar's tunnelling factor for a parabolic barrier. A prefactor is one saddle's rate divided by exp(−barrier/kT), so it includes the zero-point energy, which the barrier leaves out. Every method's rate has r²SCAN's prefactor, in which any other mode within 15 cm⁻¹ of zero counts as 15. A site that has no such form, as one that traps nothing, has no value. A hop is a site's lowest of its sort in r²SCAN, even where the defect would sooner ionise. A site has no value where none of that sort was converged, and may have none where its search suggests a lower one, so those that have one needn't be typical. Nor has it one in a method in which the hop is shallow, with a filled level at its start or a counted saddle over the conduction edge or within 0.3 eV of it. Two sites of a cell that give the same values, as where they lead to one form, count once. Each quantity is over the sites that have it in all the methods shown, and a method that lacks over a fifth of its sites isn't shown. Sites are grouped by the metals about the vacant site, the hydroxyl's O or the hydride, and for a level about the O that was taken out.", "film's_making": "The film is modelled by 8 cubic, periodic and stoichiometric cells of 168 atoms, with no surface and no hydrogen of their own. A learned potential cooled each from a melt, at 10 K/ps from 1,900 to 700 K, in a swollen box that it then released, which left it less dense, with wider voids. r²SCAN relaxed the cells to zero pressure, though a cube keeps a shear stress of about 1 GPa, and aged them: it put a vacancy (neutral, and +2) or a proton at each O, or a hydride beside each metal atom, relaxed, undid that and relaxed again, and kept any form that was over 0.04 eV lower with no O–O or metal–metal bond. A wider search can still find lower ones. A sputtered or ALD film isn't made so, and its structure may differ.", "known_errors": {"levels": "At 34 sites r²SCAN's search was repeated with twice the effort and another seed. Of their 60 forms, 49 kept their energy within 0.05 eV. Seven came out lower, by up to 0.4 eV (about 30% of r²SCAN's gap), and four higher, by up to 0.75. Forms in five compositions were relaxed again in cells eight times as large, in r²SCAN at the lower cutoff and with no new search. Some bare vacancies then gave their electrons to the band, and fell by 0.4 to 1.5 eV (30% of r²SCAN's gap or more), so the small cell can hold forms that a film wouldn't. They were all three neutral ones whose filled level lay within 0.3 eV of the conduction edge, three of 13 from there to 0.7, and seven of nine at +1 within 0.6, but none of 13 deeper forms. With electrons kept at the defect, 39 levels moved by 0.05 eV (root mean square; 4% of that gap), and 81 formation energies by 0.06, but 20 others, in which more than five atoms move over 0.5 Å, by 0.18 (15%). At the same structures, 16 r²SCAN levels differed in VASP by 0.04 eV, and 40 formation energies by 0.07 (root mean squares; 3 and 5% of the gap). From each method's conduction edge, 29 levels lay on average 0.57 eV higher in r²SCAN than in the RPA with G₀W₀'s edge, and 0.40 higher in HSE06 (19 and 14% of G₀W₀'s gap). DD-PBE0's and HISS's differed from the RPA's by 2 and 5% of it (root mean squares), though their gaps are 17% wider. Those tests were made before starts that rearrange the film were added at −1. With about twice the starts, that form's energy then stayed within 0.05 eV at 11 of 16 sites, fell at two, by up to 0.7 eV (about half of r²SCAN's gap), and rose at three, by up to 0.5. In cells eight times as large, 20 forms with two electrons trapped beside one H were relaxed again too. Five of the nine whose filled level lay over r²SCAN's conduction edge or within 0.3 eV of it gave them to the band, but none of 11 deeper ones. With their electrons kept, their levels moved by 0.05 eV (root mean square; 3% of r²SCAN's gap). ", "hops": "At 34 sites r²SCAN's search was repeated with twice the effort and another seed. Of their 50 lowest barriers, 37 stayed within 0.05 eV. The rest moved by a median of 24%, and three several-fold, mostly as the defect began in another form. At the full cutoff and with opposite finite differences, 12 hops' r²SCAN prefactors moved by 0.08 of a decade (root mean square; 20%), but the harmonic approximation itself wasn't tested. Converged again in cells eight times as large, in r²SCAN at the lower cutoff, 61 barriers moved by 0.10 eV (root mean square; 12% of their mean), and most where the defect rearranges the film widely. Nine more had saddles whose filled level lay over r²SCAN's conduction edge or within 0.3 eV of it, and at least four of those ionised. Even with their electrons kept at the defect, the nine fell by 25% on average (17% in HSE06 at those structures), and two by over 75%. At the same structures, 31 r²SCAN barriers differed in VASP by 0.05 eV (root mean square; 6%). Against the RPA at the same structures, 36 barriers of defects with H were on average 12% lower in r²SCAN, and 7 to 8% in HSE06 and DD-PBE0, while HISS's scattered by 12%. For 24 of bare vacancies, the root mean square difference was 5% in HSE06 and DD-PBE0, 10% in r²SCAN and 14% in HISS."}, "lab_check": {"levels": "We found no measured thermodynamic level or formation energy of this defect in an amorphous film, so those and their trends with composition are unchecked. In crystalline ZnO, r²SCAN makes H on an O site a shallow donor, as is observed. Five of hydrogen's harmonic wavenumbers in crystalline ZnO and In₂O₃ were 5.3% from measured ones in r²SCAN (root mean square, with the stretches' anharmonicity taken out), which just misses our bar of 5%. This defect's two were 8% low and 5% high. HSE06's gap of amorphous InGaZnO₄ is 21% under measured ones, and DD-PBE0's and HISS's are 8 to 9% over.", "hops": "We found no measured barrier or rate that is known to be this defect's, so these values are unchecked. Models of films' anneals and transistors' drift that were built on like calculations have missed their tests against measurements."}, "density_g/cm³": 5.24, "sites": "24 in 8 cells, each chosen at random, apart from its cell's others", "of_which_are_in_a_lower_form_of_their_cell,_to_which_the_defect_led,_and_needn't_be_typical": 2, "mean_gap_eV": {"r²SCAN": 1.38, "HSE06": 2.51, "DD-PBE0": 3.76, "HISS": 3.39, "HSE06, relaxed": 2.57}, "sites_that_trap_no_further_electrons_in_r²SCAN,_which_alone_searched_them": 0, "other_sites_by_their_stable_charge_at_the_conduction_edge,_before_any_hop": {"r²SCAN": {"+1": 24}, "HSE06": {"+1": 23, "−1": 1}, "DD-PBE0": {"−1": 13, "+1": 11}, "HISS": {"+1": 17, "−1": 7}, "HSE06, relaxed": {"+1": 20, "−1": 1}}, "sites_whose_lowest_way_out_found_in_r²SCAN_is_to_ionise,_by_charge": {"+1": 1}, "the level (+1/−1) from the conduction edge, in eV": {"sites": 21, "mean": {"r²SCAN": 0.61, "HSE06": 0.4, "DD-PBE0": -0.09, "HISS": 0.14, "HSE06, relaxed": 0.35}, "standard_deviation": {"r²SCAN": 0.23, "HSE06": 0.25, "DD-PBE0": 0.27, "HISS": 0.3, "HSE06, relaxed": 0.26}, "least": {"r²SCAN": 0.14, "HSE06": -0.23, "DD-PBE0": -0.78, "HISS": -0.68, "HSE06, relaxed": -0.31}, "most": {"r²SCAN": 0.97, "HSE06": 0.82, "DD-PBE0": 0.37, "HISS": 0.72, "HSE06, relaxed": 0.78}, "HSE06's_mean_by_the_metals": {"Ga2Zn": "0.56 at 5 sites", "In2Zn2": "0.21 at 3 sites", "InGaZn": "0.16 at 4 sites"}, "note": "At 4 of those 21 sites it rests on a form that is shallow in r²SCAN, with a filled level over the conduction edge or within 0.3 eV of it, and half or more of such forms ionised in a larger cell."}, "the level (+1/−1) from the conduction edge once each charge has made the most downhill of its lowest few hops, if any, in eV": {"sites": 22, "mean": {"r²SCAN": 0.73, "HSE06": 0.54, "DD-PBE0": 0.05, "HISS": 0.26, "HSE06, relaxed": 0.5}, "standard_deviation": {"r²SCAN": 0.2, "HSE06": 0.22, "DD-PBE0": 0.23, "HISS": 0.27, "HSE06, relaxed": 0.22}, "least": {"r²SCAN": 0.34, "HSE06": 0.04, "DD-PBE0": -0.52, "HISS": -0.43, "HSE06, relaxed": -0.04}, "most": {"r²SCAN": 1.08, "HSE06": 0.91, "DD-PBE0": 0.42, "HISS": 0.72, "HSE06, relaxed": 0.89}, "HSE06's_mean_by_the_metals": {"Ga2Zn": "0.69 at 5 sites", "In2Zn2": "0.37 at 3 sites", "InGaZn": "0.40 at 4 sites"}, "note": "At 5 of those 22 sites it rests on a form that is shallow in r²SCAN, with a filled level over the conduction edge or within 0.3 eV of it, and half or more of such forms ionised in a larger cell."}, "the formation energy at charge +1, in eV": {"sites": 21, "mean": {"r²SCAN": 3.15, "HSE06": 3.27, "DD-PBE0": 3.85, "HISS": 3.89, "HSE06, relaxed": 3.31}, "standard_deviation": {"r²SCAN": 0.34, "HSE06": 0.33, "DD-PBE0": 0.32, "HISS": 0.34, "HSE06, relaxed": 0.32}, "least": {"r²SCAN": 2.59, "HSE06": 2.57, "DD-PBE0": 3.12, "HISS": 3.06, "HSE06, relaxed": 2.61}, "most": {"r²SCAN": 3.93, "HSE06": 4.03, "DD-PBE0": 4.58, "HISS": 4.59, "HSE06, relaxed": 4.05}, "HSE06's_mean_by_the_metals": {"Ga2Zn": "3.32 at 5 sites", "In2Zn2": "3.26 at 3 sites", "InGaZn": "3.37 at 4 sites"}}, "the formation energy at charge −1, in eV": {"sites": 23, "mean": {"r²SCAN": 4.41, "HSE06": 4.11, "DD-PBE0": 3.72, "HISS": 4.21, "HSE06, relaxed": 4.07}, "standard_deviation": {"r²SCAN": 0.51, "HSE06": 0.54, "DD-PBE0": 0.56, "HISS": 0.59, "HSE06, relaxed": 0.54}, "least": {"r²SCAN": 3.3, "HSE06": 2.79, "DD-PBE0": 2.3, "HISS": 2.65, "HSE06, relaxed": 2.73}, "most": {"r²SCAN": 5.07, "HSE06": 4.77, "DD-PBE0": 4.41, "HISS": 5.02, "HSE06, relaxed": 4.73}, "HSE06's_mean_by_the_metals": {"Ga2Zn": "4.44 at 5 sites", "In2Zn2": "3.68 at 3 sites", "InGaZn": "3.85 at 5 sites"}, "note": "At 6 of those 23 sites it rests on a form that is shallow in r²SCAN, with a filled level over the conduction edge or within 0.3 eV of it, and half or more of such forms ionised in a larger cell."}, "the trapped electrons' Kohn–Sham level, where it's the highest filled one, at charge −1, from the conduction edge, in eV": {"sites": 22, "mean": {"r²SCAN": -0.48, "HSE06": -1.1, "DD-PBE0": -2.17, "HISS": -1.61, "HSE06, relaxed": -1.16}, "standard_deviation": {"r²SCAN": 0.34, "HSE06": 0.42, "DD-PBE0": 0.46, "HISS": 0.5, "HSE06, relaxed": 0.38}, "least": {"r²SCAN": -1.04, "HSE06": -1.8, "DD-PBE0": -2.94, "HISS": -2.46, "HSE06, relaxed": -1.83}, "most": {"r²SCAN": 0.26, "HSE06": -0.06, "DD-PBE0": -0.96, "HISS": -0.28, "HSE06, relaxed": -0.37}, "HSE06's_mean_by_the_metals": {"Ga2Zn": "-1.32 at 5 sites", "InGaZn": "-0.94 at 5 sites"}, "note": "It leaves out any site whose level is buried in the valence band in one of these methods, and so may be too shallow. At 6 of those 22 sites it rests on a form that is shallow in r²SCAN, with a filled level over the conduction edge or within 0.3 eV of it, and half or more of such forms ionised in a larger cell."}, "the energy of filling the same site's vacancy from H₂, from charge 0 to +1, for each H and with electrons at the conduction edge, in eV": {"sites": 18, "mean": {"r²SCAN": -0.44, "HSE06": -0.17, "DD-PBE0": 0.28, "HISS": 0.01, "HSE06, relaxed": -0.13}, "standard_deviation": {"r²SCAN": 0.33, "HSE06": 0.38, "DD-PBE0": 0.41, "HISS": 0.49, "HSE06, relaxed": 0.38}, "least": {"r²SCAN": -1.0, "HSE06": -0.96, "DD-PBE0": -0.63, "HISS": -1.1, "HSE06, relaxed": -0.87}, "most": {"r²SCAN": 0.23, "HSE06": 0.45, "DD-PBE0": 0.93, "HISS": 0.77, "HSE06, relaxed": 0.49}, "HSE06's_mean_by_the_metals": {"Ga2Zn": "-0.28 at 3 sites", "In2Zn2": "-0.13 at 3 sites", "InGaZn": "0.08 at 3 sites"}}, "the energy of filling the same site's vacancy from H₂, from charge +2 to +1, for each H and with electrons at the conduction edge, in eV": {"sites": 17, "mean": {"r²SCAN": -0.54, "HSE06": -0.73, "DD-PBE0": -1.28, "HISS": -1.17, "HSE06, relaxed": -0.76}, "standard_deviation": {"r²SCAN": 0.44, "HSE06": 0.47, "DD-PBE0": 0.48, "HISS": 0.5, "HSE06, relaxed": 0.47}, "least": {"r²SCAN": -1.4, "HSE06": -1.59, "DD-PBE0": -2.15, "HISS": -2.06, "HSE06, relaxed": -1.63}, "most": {"r²SCAN": 0.36, "HSE06": 0.29, "DD-PBE0": -0.22, "HISS": -0.02, "HSE06, relaxed": 0.24}, "HSE06's_mean_by_the_metals": {"Ga2Zn": "-0.84 at 3 sites", "In2Zn2": "-0.80 at 3 sites"}}, "the barrier of the lowest hop found at charge +1 (from H on metal to a hydroxyl), in eV": {"sites": 19, "mean": {"r²SCAN": 1.25, "HSE06": 1.3, "DD-PBE0": 1.38, "HISS": 1.53, "HSE06, relaxed": 1.3}, "standard_deviation": {"r²SCAN": 0.3, "HSE06": 0.32, "DD-PBE0": 0.34, "HISS": 0.36, "HSE06, relaxed": 0.32}, "least": {"r²SCAN": 0.68, "HSE06": 0.67, "DD-PBE0": 0.73, "HISS": 0.82, "HSE06, relaxed": 0.68}, "most": {"r²SCAN": 1.92, "HSE06": 2.01, "DD-PBE0": 2.1, "HISS": 2.25, "HSE06, relaxed": 2.01}, "HSE06's_mean_by_the_metals": {"Ga2Zn": "1.51 at 4 sites", "InGaZn": "1.28 at 4 sites"}}, "log10 of the rate per second of the lowest hop found at charge +1 (from H on metal to a hydroxyl), at 100 °C": {"sites": 19, "mean": {"r²SCAN": -2.1, "HSE06": -2.8, "DD-PBE0": -3.9, "HISS": -5.9, "HSE06, relaxed": -2.8}, "standard_deviation": {"r²SCAN": 3.9, "HSE06": 4.2, "DD-PBE0": 4.4, "HISS": 4.7, "HSE06, relaxed": 4.2}}, "log10 of the rate per second of the lowest hop found at charge +1 (from H on metal to a hydroxyl), at 250 °C": {"sites": 19, "mean": {"r²SCAN": 2.3, "HSE06": 1.8, "DD-PBE0": 1.0, "HISS": -0.4, "HSE06, relaxed": 1.8}, "standard_deviation": {"r²SCAN": 2.8, "HSE06": 3.0, "DD-PBE0": 3.1, "HISS": 3.3, "HSE06, relaxed": 3.0}}, "log10 of the rate per second of the lowest hop found at charge +1 (from H on metal to a hydroxyl), at 400 °C": {"sites": 19, "mean": {"r²SCAN": 4.8, "HSE06": 4.4, "DD-PBE0": 3.8, "HISS": 2.7, "HSE06, relaxed": 4.4}, "standard_deviation": {"r²SCAN": 2.2, "HSE06": 2.3, "DD-PBE0": 2.4, "HISS": 2.6, "HSE06, relaxed": 2.3}}, "the barrier of the lowest hop found at charge +1 (H moves among the metals), in eV": {"sites": 17, "mean": {"r²SCAN": 1.28, "HSE06": 1.29, "DD-PBE0": 1.3, "HISS": 1.37, "HSE06, relaxed": 1.28}, "standard_deviation": {"r²SCAN": 0.66, "HSE06": 0.68, "DD-PBE0": 0.7, "HISS": 0.75, "HSE06, relaxed": 0.68}, "least": {"r²SCAN": 0.49, "HSE06": 0.44, "DD-PBE0": 0.44, "HISS": 0.49, "HSE06, relaxed": 0.44}, "most": {"r²SCAN": 2.44, "HSE06": 2.59, "DD-PBE0": 2.66, "HISS": 2.84, "HSE06, relaxed": 2.58}, "HSE06's_mean_by_the_metals": {"Ga2Zn": "1.59 at 3 sites", "InGaZn": "0.93 at 3 sites"}}, "log10 of the rate per second of the lowest hop found at charge +1 (H moves among the metals), at 100 °C": {"sites": 17, "mean": {"r²SCAN": -3.8, "HSE06": -3.9, "DD-PBE0": -4.2, "HISS": -5.1, "HSE06, relaxed": -3.9}, "standard_deviation": {"r²SCAN": 8.9, "HSE06": 9.1, "DD-PBE0": 9.3, "HISS": 9.9, "HSE06, relaxed": 9.1}}, "log10 of the rate per second of the lowest hop found at charge +1 (H moves among the metals), at 250 °C": {"sites": 17, "mean": {"r²SCAN": 1.1, "HSE06": 1.0, "DD-PBE0": 0.8, "HISS": 0.2, "HSE06, relaxed": 1.0}, "standard_deviation": {"r²SCAN": 6.3, "HSE06": 6.5, "DD-PBE0": 6.7, "HISS": 7.1, "HSE06, relaxed": 6.5}}, "log10 of the rate per second of the lowest hop found at charge +1 (H moves among the metals), at 400 °C": {"sites": 17, "mean": {"r²SCAN": 3.8, "HSE06": 3.7, "DD-PBE0": 3.6, "HISS": 3.1, "HSE06, relaxed": 3.7}, "standard_deviation": {"r²SCAN": 4.9, "HSE06": 5.0, "DD-PBE0": 5.2, "HISS": 5.5, "HSE06, relaxed": 5.0}}}